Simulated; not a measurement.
{"film": "amorphous InGaZnO₄ (cooled at 270 K/ps)", "defect": "an oxygen vacancy", "method": "Plane-wave PAW DFT in VASP 6.6.1, with the potentials In_d, Ga_d_GW, Zn, O and H, at 450 eV, in a periodic amorphous cell of about 72 metal atoms, made self-consistent at the one k-point (¼, ¼, ¼). Each run begins with a rough one in PBEsol, which in a charged cell gives a BRMIX warning, as it starts from neutral atoms. Every run is a single point at a structure that r²SCAN relaxed in our DFT code, in a cell that a learned potential had quenched. A defect's structure is a minimum from a search about one site. It needn't be the lowest there, nor its charge the stable one. The cell has one defect for about 100 O, and a uniform background cancels any charge. Its O are matched to the perfect film's by the least movement, which also names any vacant site, and a distance from the defect is from the nearest of that site and its H. r²SCAN and LAK are meta-GGAs, and HSE06 is a screened hybrid. A shift is a core electron's binding energy, as XPS sees it, less its element's mean in the perfect cell. An initial-state shift has no hole, and is that of the depth of r²SCAN's 1s level, for the metals too. A shift with the hole comes from the cost in total energy of taking an electron from one atom's O 1s, In 3d, Ga 2p or Zn 2p shell and out of the cell, while the valence electrons relax, without spin, and the atoms and the other core electrons are held. That cost less the 1s level's depth is set against its mean over eight O, or two atoms of that metal, drawn at random from the perfect cell, and the difference is added to the initial-state shift. A defect's cell is aligned with the perfect one on the levels of the half of the atoms that lie furthest from the defect. The atoms described are any hydroxyl's O, the nearest metal to any H on metal and, where electrons are trapped, the nearby metal or pair of metals whose spheres gain most s electrons in r²SCAN. Beside an H, those must also match the metals that hold the electrons in our DFT code. If that leaves no O or no metal, the most changed one is added, which is that within 4 Å whose 1s level the defect moves most, up or down. In, Ga and Zn count as bonded to O within 2.65, 2.35 and 2.5 Å, and to H within 2.45, 2.2 and 2.25, and H to O within 1.3.", "film's_making": "The film is modelled by 8 cubic, periodic and stoichiometric cells of 168 atoms, with no surface and no hydrogen of their own. A learned potential cooled each from a melt, at 270 K/ps from 1,900 to 700 K, at no pressure. r²SCAN relaxed the cells to zero pressure, though a cube keeps a shear stress of about 1 GPa, and aged them: it put a vacancy (neutral, and +2) or a proton at each O, or a hydride beside each metal atom, relaxed, undid that and relaxed again, and kept any form that was over 0.04 eV lower with no O–O or metal–metal bond. A wider search can still find lower ones. A sputtered or ALD film isn't made so, and its structure may differ.", "known_errors": "An initial-state shift can have the wrong sign beside a defect: in our first 450 or so defects, r²SCAN's hole added 0.4 to 1.0 eV at a hydroxyl, and took 0.3 to 1.0 eV from a metal with trapped electrons, 0.2 ± 0.1 from a hydride's metal and 0.1 ± 0.2 from an O beside a vacancy. Beside a charged defect that was alone, with no free carriers, the shifts would be roughly 0.2 eV higher for each positive charge and lower for each negative one, which can be 100% of them, and that isn't added. The few drawn atoms leave the zero of the shifts with a hole unsure by about 0.04 eV, or 8% of a shift of 0.5 eV. In five defects' cells, a cutoff of 600 eV or four k-points moved r²SCAN's shifts by at most 0.01 eV, or 2% of their mean size. Between gases, such shifts were within about 5% of those of PySCF with all electrons, though each metal had only two or three gases. No larger cell was tried, and no second code has repeated a film.", "lab_check": "Against hydroxyls' measured O 1s shifts in eight crystalline hydroxides and oxyhydroxides, r²SCAN's were 14% (0.16 eV) off on average, mostly too small, which passes our bar of 25%. LAK's and HSE06's were 12% off. In amorphous InGaZnO₄, ZnGa₂O₄ and ZnAl₂O₄, seven separations of O 1s from a metal's line, less the same in that metal's own oxide, were 92% (0.23 eV) off in r²SCAN, which misses that bar, though the sources themselves scatter by 0.1 to 0.3 eV. The shifts of metal–metal bonds in GaSe and InSe had the right sign and were 33% too small, but are too few for a test. No shift at a vacancy or a hydride was checked.", "series": "XPS shifts: oxygen vacancies in amorphous InGaZnO₄ (cooled at 270 K/ps)", "cell": {"name": "cell 2, site 146", "atoms_with_no_defect": "In24 Ga24 Zn24 O96", "side_Å": 13.05, "film's_density_g/cm³": 5.75}, "charge": "+2", "metals_about_the_vacant_site_in_the_perfect_film": "In3", "atoms_within_4_Å_of_the_defect_or_described_below,_by_their_numbers_in_this_cell,_xyz_in_Å": "the vacant site: 0.00 0.00 0.00; O 94: -0.22 -0.13 1.92; In 8: 1.54 -0.99 1.34; O 105: -0.49 0.78 -2.23; In 7: 0.27 2.24 -1.06; In 21: -0.47 -1.27 -2.39; O 88: 1.29 -1.97 -1.52; O 148: -0.07 2.78 0.87; O 155: -1.30 -2.67 -0.87; O 83: 2.22 1.04 2.06; In 15: 0.27 1.81 2.68; O 154: 3.26 -0.58 0.08; O 121: 2.47 2.23 -0.79; O 76: 1.09 -3.01 1.25; O 79: -2.83 -1.03 1.74; Ga 26: -2.45 -2.43 0.57; Ga 38: -1.62 -0.56 3.09; Zn 63: 0.64 -3.49 -0.54; Ga 39: 3.31 0.64 -1.33; O 113: -3.57 0.58 -0.77; O 131: 2.40 0.18 -2.82; O 118: -1.99 1.54 2.83; In 9: -3.51 0.99 1.33; O 134: -1.71 3.27 -1.46", "atoms": [{"line": "O 1s of atom 94", "is": "the most changed O within 4 Å", "neighbours_(and_how_many_O_each_metal_has)": "Ga at 1.87 Å (5 O), In at 2.05 Å (5 O), In at 2.14 Å (6 O)", "from_the_defect_Å": 1.94, "in_the_perfect_film": "Ga at 1.82 Å (5 O), Ga at 1.85 Å (4 O), In at 2.30 Å (6 O), In at 2.62 Å (6 O)", "moved_from_there_Å": 1.21, "initial-state_shift_in_r²SCAN_eV": -0.62, "of_which_the_change_from_the_perfect_film_eV": -0.56, "shift_with_the_hole_eV": {"r²SCAN": -0.64, "LAK": -0.63, "HSE06": -0.63}}, {"line": "In 3d of atom 8", "is": "the most changed metal within 4 Å", "neighbours": "O at 2.05, 2.07, 2.17, 2.24 and 2.26 Å; nearest metal Ga at 3.11 Å", "from_the_defect_Å": 2.27, "in_the_perfect_film": "O at 2.06, 2.08, 2.20, 2.23, 2.26 and 2.30 Å; nearest metal Ga at 3.03 Å", "moved_from_there_Å": 0.23, "initial-state_shift_in_r²SCAN_eV": 0.07, "of_which_the_change_from_the_perfect_film_eV": 0.55, "shift_with_the_hole_eV": {"r²SCAN": 0.02, "LAK": 0.04, "HSE06": 0.02}}], "other_atoms_within_4_Å": {"columns": "the atom (and its neighbours), its distance from the defect in Å, its initial-state shift in r²SCAN, and the change in that from the perfect film, in eV", "rows": ["O 105 (In2Zn) 2.42 -0.10 0.40", "In 7 (5 O, was 6 O) 2.50 0.17 0.20", "In 21 (5 O) 2.74 0.10 0.08", "O 88 (In2Zn) 2.80 -0.78 -0.11", "O 148 (In3) 2.92 -0.26 -0.06", "O 155 (InGaZn2) 3.09 0.35 -0.01", "O 83 (In3Zn) 3.20 -0.13 -0.26", "In 15 (6 O) 3.24 -0.50 -0.45", "O 154 (InGa2) 3.32 0.20 0.14", "O 121 (In2GaZn) 3.42 0.73 -0.12", "O 76 (In2Zn) 3.44 -0.55 0.24", "O 79 (InGa2) 3.48 0.17 -0.12", "Ga 26 (4 O) 3.50 0.11 -0.06", "Ga 38 (5 O) 3.53 -0.23 -0.12", "Zn 63 (4 O) 3.59 -0.56 0.06", "Ga 39 (4 O) 3.62 -0.02 -0.05", "O 113 (InGa2) 3.70 0.37 -0.31", "O 131 (InGaZn) 3.71 -0.36 0.11", "O 118 (In2Ga2) 3.79 0.01 -0.54", "In 9 (5 O) 3.88 0.19 -0.08", "O 134 (In2Ga2) 3.97 0.10 -0.26"]}, "initial-state_shifts_in_r²SCAN_of_the_cell's_95_O": {"mean_change_from_the_perfect_film_of_the_14_within_4_Å_eV": -0.1, "greatest_eV": {"here": 0.76, "at_the_same_sites_in_the_perfect_film": 0.89}, "number_over_+0.8_eV": {"here": 0, "at_the_same_sites_in_the_perfect_film": 3}}, "rough_addition_to_the_shifts_beside_the_defect_if_it_were_alone,_with_no_background_or_free_carriers,_as_a_point_charge_in_the_film's_calculated_static_permittivity_eV": 0.41, "mean_seconds_for_one_hole_on_16_vCPUs,_with_the_last_two_starting_from_r²SCAN's_orbitals": {"the start in PBEsol": 285, "r²SCAN": 417, "LAK": 579, "HSE06": 2980}, "run_times": ["r²SCAN ground state, with core levels and field gradients, in VASP, 2 runs (167 to 168 atoms): 799 to 886 s each on 16 vCPUs (AMD EPYC, Intel Xeon).", "single points with a core hole in r²SCAN, then LAK, then HSE06, in VASP, 2 runs (167 atoms): 3,656 to 4,871 s each on 16 vCPUs (AMD EPYC).", "LAK ground state, with core levels and field gradients, in VASP (167 atoms): 821 s on 16 vCPUs (AMD EPYC).", "HSE06 ground state, with core levels and field gradients, in VASP (167 atoms): 3,465 s on 16 vCPUs (AMD EPYC)."]}